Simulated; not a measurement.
{"formula": "ZnGa2O4", "space_group": "Fd-3m", "property": "point defect", "of": {"defect": "Si on Ga's site"}, "method": {"name": "HSE06 supercell at one k-point, with the atoms held where r²SCAN left them after a search in PBEsol, and corrected for its size", "program": "VASP 6.6.1, with our DFT code for the band gap and the permittivities, and pydefect 0.10.1 for the correction", "known_error": "Twenty donors' levels were 0.13 eV from measured ones on average, but the eight deeper than 0.1 eV were 0.3 off and the worst 1.2."}, "notes": ["Charges from +1 to −1 were calculated, in a supercell of 84 atoms whose images lie 10.2 Å apart. There, at one mean-value k-point, away from Γ, VASP relaxed seven defect structures with PBEsol, and then, with r²SCAN, the best at each charge that the defect held. A relaxation stops, often at its first step in the second functional, once it is predicted to gain under 4 meV more in the first or 8 meV in the second, and that gain is counted. One that runs out of steps may have up to 50 meV left. The size correction (after Kumagai and Oba) uses a static permittivity of 10.5.", "A DX centre isn't ruled out, since the search has missed that deep state of charge −1 in other such donors. Only the nearest neighbours are listed, so longer bonds may be left out.", "The remaining notes are on the crystal's structure and ground state.", "The gap in r²SCAN is typically 20 to 30% too narrow, by our tests."], "caution": "Some of these results are doubtful; see the notes after them.", "values": {"host_band_gap_eV": 4.4, "stable_charges": [1, 0], "transition_levels": [{"charges": "+1/0", "above_valence_band_eV": 4.37, "below_conduction_band_eV": 0.03, "kind": "shallow donor"}]}, "structure": {"origin_choice": 2, "cell": {"a": 8.328}, "sites": [["Zn", "8a", 0.125, 0.125, 0.125], ["Ga", "16d", 0.5, 0.5, 0.5], ["O", "32e", 0.2616, 0.2616, 0.2616]], "relaxed_in": "r²SCAN", "starting_structure": "a calculated one from the Materials Project"}, "ground_state": {"method": "r²SCAN", "program": "our DFT code", "energy_above_hull_meV_per_atom": 0, "magnetic_order": "none"}, "notes_on_the_results": {"notes": ["VASP then ran HSE06 on two of the defect's structures and on the perfect cell, with the atoms held. Those are the states that were stable in r²SCAN or might become so, and the hybrid hasn't tested any other charge. The valence-band top is the perfect cell's highest level, moved by r²SCAN's step from its k-point to the true top, and the gap of 4.4 eV is HSE06's by our DFT code.", "As the Fermi level rises through the gap, the defect's charge goes from +1 to 0. (+1/0) is shallow: no deeper state of its electron was found, and a hydrogen-like model with a calculated band mass of 0.27 free-electron masses binds it by roughly 0.033 eV. No negative state was found to be stable in the gap.", "Counting from the valence-band top, the study from r²SCAN's energies, in the same gap, has (+1/0) shallow, about 0.033 eV from the conduction-band bottom by a hydrogen-like model.", "At a charge of +1, it has 6 O at 1.82 Å, where Ga had 6 O at 1.99 Å.", "In HSE06 some of the charge is in a band at a charge of 0, so that state is left out.", "These further numbers aren't settled. A state at a charge of 0 isn't counted, since some of the charge is in a band. If it is counted, then by HSE06's own states, at +1 and 0, (+1/0) lies 0.57 eV inside the conduction band. The energy of so spread an electron depends on the cell. At its one k-point, the perfect crystal's lowest empty level lies 0.98 eV above the conduction-band bottom, and the electron gains up to 0.15 eV by exchange with itself.", "A shallow level's depth isn't the hybrid's own, since the model takes its mass and permittivity from the study in r²SCAN. HSE06 often makes so wide a gap too narrow, by a few tenths of an eV or, in the widest, by over 2 eV, so levels may lie further from one edge or both than is given, and one just inside the true gap may be missed.", "The remaining notes are on the crystal's structure and ground state.", "Learned potentials relaxed some other structures of this formula and put them higher, and DFT didn't calculate them, so one may still be lower."]}, "run_times": {"this_property": ["Our DFT code, r²SCAN single point (14 atoms, 4×4×4 k-mesh): 5 s on 4 vCPUs (Intel Xeon Platinum 8259CL).", "Our DFT code, HSE06 single point with band energies (14 atoms, 4×4×4 k-mesh, bands at 1 k-point): 22 s on 16 vCPUs (AMD EPYC).", "Our DFT code, r²SCAN single point with band energies (14 atoms, 5×5×5 k-mesh, bands at 4 k-points): 6 s on 4 vCPUs (AMD EPYC).", "Our DFT code, r²SCAN DFPT Γ-point phonons, permittivity and Born charges with their ground state (14 atoms, 4×4×4 k-mesh, 4×4×4 k-mesh for the density and further k-points of its own for the field's response): 13 s on 16 vCPUs (AMD EPYC).", "pydefect, finite-size charge corrections, 7 runs: 2 to 3 s each on 4 vCPUs, summing to 15 s.", "Its runs, timed or not, include those on the perfect crystal, and the semilocal search for the defect's structures."]}}